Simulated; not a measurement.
{"formula": "CsAcW2O7", "space_group": "P4/mmm", "property": "magnetic ground state among collinear orders", "method": {"name": "r²SCAN+U (U = 3 eV on W)", "program": "dft", "known_error": "On oxides and halides with a U in our tests, it told rightly whether a magnet has a net moment or is an antiferromagnet in 158 of 184, missed measured ordered moments by 0.3 μB on average, and gave an order to 10 of 11 that really have none."}, "notes": ["The moments are spins alone, and a site's is that within a sphere whose radius is about 0.4 of its atom's shortest bond. That holds only a third to three quarters of a 4d or 5d ion's spin.", "A label such as O2 counts that element's sites, in the structure's order.", "The values with spin–orbit coupling rest on a further run, with no atom moved and the spins started along c. All the others leave it out.", "The gap in r²SCAN+U may be too narrow, but a U on Mo or W can also open a gap in a crystal that is really a metal.", "The magnetic orders were compared without spin–orbit coupling, which is strong on W, and can change which is lowest.", "A U can give moments to a compound with one d electron that really has none, as it does the metal SrVO₃, and VO₂, whose ions really pair."], "caution": "Some of these results are doubtful; see the notes after them.", "structure": {"cell": {"a": 3.972, "c": 10.959}, "sites": [["Cs", "1a", 0, 0, 0], ["Ac", "1b", 0, 0, 0.5], ["W", "2h", 0.5, 0.5, 0.3012], ["O", "1d", 0.5, 0.5, 0.5], ["O", "2h", 0.5, 0.5, 0.1421], ["O", "4i", 0, 0.5, 0.3341]], "relaxed_in": "r²SCAN+U (U = 3 eV on W)", "starting_structure": "a calculated one from the Alexandria database"}, "values": {"magnetic_order": "antiferromagnetic", "kind_of_order_is_decided_in_this_method": true, "net_moment_μB_per_formula_unit": 0.0, "site_moments_μB": {"W": [0.32, -0.32], "O2": [0.04, -0.04]}, "with_spin_orbit": {"sizes_of_spin_moments_μB": {"W": 0.31}}, "without_it_on_the_same_k_points": {"sizes_of_spin_moments_μB": {"W": 0.32}}, "list_of_orders": [{"order": "the ground state's order (spins opposed in all of the W–W pairs at 3.98 Å, all at 4.38 Å and none at 6.59 Å)", "energy_meV_per_magnetic_atom": -145}, {"order": "spins opposed in all of the W–W pairs at 3.98 Å, all at 4.38 Å and all at 6.59 Å", "energy_meV_per_magnetic_atom": -145}, {"order": "spins opposed in all of the W–W pairs at 3.98 Å, none at 4.38 Å and all at 6.59 Å", "energy_meV_per_magnetic_atom": -145}, {"order": "spins opposed in all of the W–W pairs at 3.98 Å, none at 4.38 Å and none at 6.59 Å", "energy_meV_per_magnetic_atom": -145}, {"order": "parallel spins", "energy_meV_per_magnetic_atom": 0}]}, "ground_state": {"method": "r²SCAN+U", "program": "dft", "energy_above_hull_meV_per_atom": 28}, "notes_on_the_results": {"notes": ["By their coarse meshes of k-points, the list's energies can be several meV off.", "The lowest calculated mixture of competing phases rests on the fitted energy of W, with which that metal's compounds are usually off by 0.1 eV for each of its atoms, and seldom by over 0.3. Alloys and other metal-rich compounds of W are left out in r²SCAN+U, and one of them might lower the mixture.", "Spins are opposed in all of the W–W pairs at 3.97 Å and in all at 4.36 Å. The spins form (111) layers 1.1 to 1.6 Å apart, two up and two down. The pairs that O bridges at over 140° are W–O–W at 3.97 Å (159°) and 4.36 Å (180°), all opposed.", "This is the lowest state found from 13 collinear starts. The list's distances and energies, per W, are from rougher runs with fewer k-points, on the structure relaxed from parallel spins. With the two compared states relaxed and with the full k-points, this state lies 149 meV per W below parallel spins. The list leaves out further states, from −80 up. In the list, the state at 0 is a metal.", "The electrons with a U may settle in several states, and this is the lowest that a search found in this cell."]}}